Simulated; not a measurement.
{"formula": "Y6Ag5Zn", "space_group": "Cmmm", "property": "plasma frequency and Fermi velocity", "method": {"name": "r²SCAN", "program": "The DFT code and BoltzTraP2 26.3.1", "known_error": "In our tests on 28 metals, its plasma frequencies missed the measured ones by 13% in the median and were mostly too high, most of all in the magnets Fe and FeSn, at 1.7 and 2.6 times the measured."}, "notes": ["BoltzTraP2 interpolated the bands from 2236 irreducible k-points. The sums over the Fermi surface are at 300 K, without spin–orbit coupling. The plasma frequency is Drude's, unscreened. All electrons are taken to have one mean free path λ, which isn't calculated. Correlations that make electrons heavier are left out."], "values": {"plasma_frequency_eV": 3.83, "rms_fermi_velocity_1e5_m_per_s": 4.85, "resistivity_times_mean_free_path_1e-16_ohm_m2": 17.2, "lowest_plasma_frequency_eV": 3.74, "highest_plasma_frequency_eV": 3.91, "resistivity_times_mean_free_path_along_best_axis_1e-16_ohm_m2": 16.6, "resistivity_times_mean_free_path_along_worst_axis_1e-16_ohm_m2": 17.9}, "structure": {"cell": {"a": 5.12, "b": 15.356, "c": 7.215}, "sites": [["Y", "4k", 0, 0, 0.2514], ["Y", "8n", 0, 0.3342, 0.2511], ["Ag", "2b", 0.5, 0, 0], ["Ag", "4i", 0, 0.1677, 0], ["Ag", "4j", 0, 0.1642, 0.5], ["Zn", "2c", 0.5, 0, 0.5]], "relaxed_in": "r²SCAN", "starting_structure": "a calculated one from the Alexandria database"}, "ground_state": {"method": "r²SCAN", "program": "dft", "energy_above_hull_meV_per_atom": 2, "magnetic_order": "none"}, "notes_on_the_results": {"notes": ["The plasma frequency is 3.91 eV along b, 3.83 along a and 3.74 along c, with a root mean square of 3.83. On their own k-mesh, these sums have 0.56 states per eV and atom at the Fermi level.", "The resistivity times λ is 16.6 × 10⁻¹⁶ Ω m² along b, 17.2 along a and 17.9 along c, with a harmonic mean of 17.2."]}, "run_times": {"this_property": ["r²SCAN single point with band energies, 11 runs (12 atoms, 160 k-points): from 12 s (bands at 60 k-points) to 40 s (bands at 746 k-points) on 16 vCPUs (AMD EPYC), summing to 4.9 min.", "BoltzTraP2, band interpolation and Boltzmann transport, 5 runs (12 atoms): from 4 s (9 bands, 60 irreducible k-points) to 28 s (10 bands, 2,236 irreducible k-points) on 4 vCPUs (AMD EPYC), summing to 49 s.", "Together these used 81 vCPU-minutes."]}}